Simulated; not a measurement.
{"formula": "AgBiF4", "space_group": "P4/mmm", "property": "electronic permittivity and Born charges", "method": {"name": "HSE06 perturbation theory, with the ions held, on the structure from r²SCAN", "program": "dft", "known_error": "In our tests of HSE06 on 19 crystals without moments, the electronic permittivity was typically 2% from the measured one, and at worst 35% too low."}, "notes": ["The indices and the reflectance, at normal incidence, hold well below the gap and above the vibrations, and the polarisability is by Clausius and Mossotti's relation. A single permittivity is a mean over directions, and the single index and the reflectance follow from the mean electronic permittivity. The principal indices are listed lowest first, and the birefringence is their spread.", "Tensors have x along a and y in the plane of a and b, and a Born tensor is that of the atom at its site's listed position, with a row for each direction of the field.", "The structure's stability wasn't tested in HSE06.", "The values leave out spin–orbit coupling.", "The remaining notes are on the crystal's structure and ground state.", "r²SCAN puts Cu's and Ag's filled d levels too high, so such a compound's gap is typically 1 to 2 eV too narrow, and can close.", "With spin–orbit coupling a gap in r²SCAN is usually too narrow, so it needn't be nearer the real one than the gap without."], "values": {"electronic_permittivity": 2.96, "refractive_index": 1.72, "principal_refractive_indices": [1.68, 1.74, 1.74], "birefringence": 0.06, "reflectance_below_the_gap": 0.07, "electronic_polarisability_Å3_per_formula_unit": 8.59, "electronic_permittivity_tensor": [[3.03, 0, 0], [0, 3.03, 0], [0, 0, 2.82]], "born_charges_e": [{"site": "Ag", "mean": 1.43, "tensor": [[1.28, 0, 0], [0, 1.28, 0], [0, 0, 1.73]]}, {"site": "Bi", "mean": 4.52, "tensor": [[5.03, 0, 0], [0, 5.03, 0], [0, 0, 3.5]]}, {"site": "F", "mean": -1.49, "tensor": [[-2.26, 0, 0], [0, -0.89, 0], [0, 0, -1.31]]}]}, "structure": {"cell": {"a": 3.957, "c": 5.816}, "sites": [["Ag", "1a", 0, 0, 0], ["Bi", "1d", 0.5, 0.5, 0.5], ["F", "4i", 0, 0.5, 0.2734]], "relaxed_in": "r²SCAN", "starting_structure": "a calculated one, made by putting other elements into a structure from the Materials Project or the Crystallography Open Database and relaxing it with the learned potential PET-OMat"}, "ground_state": {"method": "r²SCAN", "program": "dft", "energy_above_hull_meV_per_atom": 19, "magnetic_order": "none"}, "run_times": {"this_property": ["HSE06 single point (6 atoms, 75 k-points): 6 s on 16 vCPUs (AMD EPYC).", "HSE06 DFPT permittivity and Born charges with their ground state (6 atoms, 75 k-points, further k-points of its own for the field's response): 30 s on 16 vCPUs (Intel Xeon).", "Together these used 9.6 vCPU-minutes."]}}